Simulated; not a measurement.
{"step": "TaH2(NH2)Cp2* → TaH(NH2)Cp2* + H*", "abbreviations": {"Cp": "cyclopentadienyl, C5H5"}, "face": "ε-TaN(10-11)", "about": "Part of a network of reactions for the thermal atomic layer deposition of TaN on itself. The slab was cut from the crystal at rev-vdW-DF2's lattice (a = 5.210, c = 2.913 Å), and is 9.2 Å thick, with its lowest 58% of atoms held and N outermost. In rev-vdW-DF2 it had the lowest surface energy of 12 endings with the film's own formula, of 4 low-index faces that aren't polar, each in its smallest cell. In rev-vdW-DF2's tests of this slab with Cl, CO and an adatom, a finer k-mesh than the energies' moved an energy of adsorption by up to 0.02 eV (0.7%), a wider cell (where the site was the same) by 0.006 eV (0.3%), and more held layers by 0.03 eV (1.1%), where the percentages are of those energies' mean size. Vibrations are taken on a rigid slab, so by the reduced mass the stretch of a bond to one of its N, other than H's, can be a quarter or more too low. The film is taken to be this form of the crystal, though it may grow in another, or be amorphous.", "method": "Plane-wave PAW DFT in our DFT code. rev-vdW-DF2 made the structures and vibrations, from starts that learned potentials proposed, and r²SCAN+rVV10, optB88-vdW and RPBE are single points on those structures. optB88-vdW is close kin to rev-vdW-DF2, so their agreement shows little, and RPBE has no dispersion, so it binds large fragments too weakly. A star marks what is adsorbed. Each fragment is alone in its cell on a clean face, where a film that grows is crowded and rough. Energies are electronic, with no zero-point energy unless they say so. The slab is Ta84N84, with its lowest 98 atoms held, in a cell of 1.96 nm² by 27.5 Å, with a dipole correction. Its k-mesh is 2×2 shifted for structures and 2×2 shifted for energies, which are extrapolated from a Gaussian smearing of 0.2 eV. Each energy had a search for lower electronic states. rev-vdW-DF2's also tested for a magnet, and the other methods have spin only where it found one. Wavenumbers are with the slab held still, so by the reduced mass the stretch of a bond to one of its atoms is too low, by up to about half where that atom is much the lighter. Reactants and products are each at their lowest found, and apart, from runs that aren't among those timed here. Atoms count as bonded within 1.22 times the sum of their covalent radii plus 0.1 Å, and hollows of different stacking aren't told apart.", "search": "The learned potential PET-MAD began 18 scans and 40 guesses with the bonds half made, and refined the lowest, which it also tried at 24 other places. Another learned potential climbed from 32 copies of the lowest tops. DFT tried 1 of the lowest paths, and a lower one may exist. Moves between sites and conformers are taken to be faster than the step. One calculator jumped between all these structures, which is the likely cause of any warning on its trajectory's energy.", "known_errors": ["Against 15 barriers of small molecules on Ru, Rh, Ir and NiAl, derived from measurements (three are those of functionals that match molecular beams, one of them RPBE), the mean absolute error was 0.41 eV (46% of the mean size) in rev-vdW-DF2, 0.50 (55%) in r²SCAN+rVV10, 0.35 (39%) in optB88-vdW and 0.16 (18%) in RPBE. On average rev-vdW-DF2 put the 7 from the gas 0.56 eV (77%) too low, the 5 splittings on the surface 0.29 eV (31%) too low and the 3 recombinations 0.28 eV (22%) too high. In rev-vdW-DF2, 29 differences between them of over 0.2 eV (0.87 on average) were 58% off, and 86% had the right sign. So rev-vdW-DF2 missed our pass mark (0.2 eV and 25%, with differences under 50% off and 85% right in sign). RPBE met it. Trends between faces are barely tested. No measured case had a halogen, a precursor or a large ligand, or was on Mo or a silicide.", "In all 26 whole reactions that were checked against tabulated enthalpies (of metal halides, carbonyls and RuO₄), all four methods put the way from the gaseous precursor to the film too far uphill, by a mean 1.6 to 1.9 eV a molecule (47% to 57% of the mean size). Their spread doesn't show this error, and how it's shared among the steps is unknown.", "A random 162 steps were searched again on PET-MAD alone, about three times as hard and from another seed. In rev-vdW-DF2 its top was over 0.1 eV lower (about 14% of a typical barrier) in 24, and that much higher in 11. Only 10 of the lower ones were converged saddles that lead to the products, and those were at most 0.5 eV lower.", "As a test of the program alone, VASP made r²SCAN+rVV10 single points on the same structures for 1099 steps of smaller fragments without spin. Its barriers differed from our DFT code's by a mean 0.004 eV (0.6% of their mean size), and by at most 0.03."], "outcome": "The top is a saddle that was converged on DFT's forces, with a negative curvature along its mode. DFT relaxations from its two sides gave the structures before and after it. Those could stop at 0.05 eV/Å, so either may be a shelf and no true minimum.", "top_above_the_reactants_eV": {"rev-vdW-DF2": 0.73, "r²SCAN+rVV10": 0.77, "optB88-vdW": 0.74, "RPBE": 0.78, "range": "0.05 eV, 7% of their mean size (0.04 eV without RPBE)"}, "reaction_energy_eV": {"rev-vdW-DF2": -0.67, "r²SCAN+rVV10": -0.74, "optB88-vdW": -0.51, "RPBE": -0.18, "range": "0.56 eV, 107% of their mean size (0.23 eV without RPBE)", "signs": "agree"}, "rates": {"about": "By transition-state theory, at kT/h over the highest in free energy of the top and the two sides, with no tunnelling, diffusion or count of equivalent paths. Where two fragments meet, a constant is per site, and is to be multiplied by both coverages. The adsorbate's atoms vibrate harmonically on a rigid slab, with imaginary modes and those under 50 cm⁻¹ raised to that, which understates the entropy of what is loosely bound.", "°C": [200, 300, 400], "forward": {"rev-vdW-DF2_zero_point_change_to_the_top_eV": 0.01, "rev-vdW-DF2_prefactor_over_the_top_at_300_°C_per_s": "7.0e+12", "log10_rate_constant_per_s": {"rev-vdW-DF2": [4.9, 6.3, 7.3], "r²SCAN+rVV10": [4.5, 6.0, 7.0], "optB88-vdW": [4.9, 6.3, 7.3], "RPBE": [4.4, 5.9, 7.0], "range": [0.5, 0.4, 0.3], "range_without_RPBE": [0.4, 0.3, 0.3]}}, "backward": {"rev-vdW-DF2_zero_point_change_to_the_top_eV": 0.07, "rev-vdW-DF2_prefactor_over_the_top_at_300_°C_per_s": "4.9e+13", "log10_rate_constant_per_s": {"rev-vdW-DF2": [-2.1, 0.7, 2.6], "r²SCAN+rVV10": [-3.3, -0.3, 1.8], "optB88-vdW": [-0.5, 2.0, 3.8], "RPBE": [2.6, 4.6, 6.0], "range": [5.9, 4.9, 4.2], "range_without_RPBE": [2.8, 2.3, 2.0]}}}, "in_rev-vdW-DF2": {"apart": {"TaH2(NH2)Cp2*": "Ta to 1 N and 4 Ta; C to 1 Ta (×2); H to 1 Ta (×2); H to 2 Ta; N to 1 Ta", "TaH(NH2)Cp2*": "Ta to 2 N and 4 Ta; C to 1 Ta (×3); C to 2 Ta; H to 2 Ta; N to 2 Ta", "H*": "H to 2 Ta"}, "along_the_path": {"before": {"eV_against_the_top_on_the_structures_mesh": -0.74, "parting_Ta1–H23_Å": 2.0, "bonded": "Ta to 1 N and 4 Ta; C to 1 Ta (×2); H to 1 Ta (×2); H to 2 Ta; N to 1 Ta"}, "top": {"eV_against_the_top_on_the_structures_mesh": 0.0, "parting_Ta1–H23_Å": 3.23, "bonded": "Ta to 1 N and 4 Ta; C to 1 Ta (×2); H to 1 Ta (×2); H to 3 Ta; N to 1 Ta"}, "after": {"eV_against_the_top_on_the_structures_mesh": -0.2, "parting_Ta1–H23_Å": 3.77, "bonded": "Ta to 1 N and 4 Ta; C to 1 Ta (×3); H to 1 Ta (×2); H to 4 Ta; N to 1 Ta"}}, "at_the_top": {"bonds_to_the_slab_Å": {"Ta1–N(s)": [2.21], "Ta1–Ta(s)": [2.91, 2.96, 3.44, 3.48], "C4–Ta(s)": [2.38], "C14–Ta(s)": [2.46], "H15–Ta(s)": [2.17], "H22–Ta(s)": [1.92], "H23–Ta(s)": [1.81, 1.82, 1.98], "N24–Ta(s)": [2.21]}, "own_bonds_Å": {"C2–C4": 1.45, "C4–C6": 1.42, "Ta1–C8": 2.63, "C6–C8": 1.41, "Ta1–H9": 2.24, "C2–C10": 1.41, "C8–C10": 1.44, "Ta1–C12": 2.34, "Ta1–C14": 2.25, "C12–C14": 1.46, "C14–H15": 1.15, "Ta1–C16": 2.38, "C14–C16": 1.46, "Ta1–C18": 2.51, "C16–C18": 1.42, "Ta1–C20": 2.48, "C12–C20": 1.42, "C18–C20": 1.42, "Ta1–H22": 1.81, "Ta1–N24": 2.31}, "bader_charge_e": -1.14, "bader_charges_e": {"Ta1": 1.6, "C2": -0.12, "C4": -0.27, "C6": -0.04, "C8": -0.19, "C10": -0.14, "C12": -0.16, "C14": -0.35, "C16": -0.12, "C18": -0.12, "C20": -0.12, "N24": -1.26}, "work_function_eV": {"clean": 4.27, "with_it": 3.56}, "d_band_centre_of_the_bonded_atoms_when_clean_eV": 0.89, "largest_move_of_a_slab_atom_Å": 0.17, "wavenumbers_cm-1": "685i 73 76 88 106 119 135 138 145 154 164 199 217 261 269 337 343 362 428 564 569 583 599 620 626 696 717 763 776 791 795 798 802 812 818 824 842 858 875 885 913 965 978 995 998 1025 1033 1048 1050 1083 1091 1098 1203 1222 1279 1329 1335 1361 1389 1399 1405 1419 1504 1559 1771 2041 2400 2918 3043 3123 3129 3129 3131 3142 3148 3151 3340 3418", "structure_Å": "Ta1 0.00 0.00 1.42; C2 1.69 4.43 1.76; H3 1.71 5.52 1.69; C4 2.85 3.58 1.84; H5 3.87 3.94 2.04; C6 2.39 2.28 2.19; H7 3.04 1.43 2.40; C8 0.99 2.29 2.24; H9 0.40 1.64 2.90; C10 0.54 3.64 1.96; H11 -0.46 4.02 2.11; C12 1.58 -1.15 2.71; H13 2.64 -0.96 2.57; C14 0.79 -2.05 1.90; H15 1.25 -2.96 1.36; C16 -0.54 -2.06 2.50; H17 -1.37 -2.68 2.17; C18 -0.55 -1.15 3.58; H19 -1.42 -0.90 4.20; C20 0.74 -0.59 3.71; H21 1.05 0.14 4.46; H22 -1.46 -0.89 0.84; H23 -0.57 2.27 -0.81; N24 -1.98 1.17 1.66; H25 -2.72 0.55 2.01; H26 -1.94 1.97 2.29; Ta(s) 0.50 0.89 -1.30; Ta(s) -2.04 -1.54 -0.87; Ta(s) -2.30 1.86 -0.41; Ta(s) 1.28 -1.85 -0.50; N(s) 1.78 0.07 0.12; Ta(s) 3.37 3.78 -0.47; Ta(s) 0.05 4.15 -0.78"}}, "notes": ["Whatever has over nine atoms other than H is in a wider cell than the rest. Each energy is taken against its own cell's clean slab."], "doubts": ["Some of these results are doubtful; see the notes after them."], "notes_on_the_results": {"doubts": ["TaH(NH2)Cp2* has a ring that lies on the slab, and holds its Ta by only one carbon, so it's well on the way to splitting."]}, "run_times": ["a search for a fragment's poses with the learned potential PET-MAD (194 atoms): 2,933 s on 16 vCPUs (AMD EPYC).", "a search for a step's saddles with the learned potential PET-MAD (194 atoms): 1,072 s on 16 vCPUs (Intel Xeon).", "rev-vdW-DF2 search for a saddle and its ends in our DFT code, with the learned potential PET-MAD choosing the steps (194 atoms): 5,367 s on 16 vCPUs (Intel Xeon).", "rev-vdW-DF2 relaxation of a slab in our DFT code (168 atoms): 202 s on 16 vCPUs (Intel Xeon).", "a run of our DFT code that needed more memory, 2 runs (168 to 194 atoms): 312 to 325 s each on 16 vCPUs (AMD EPYC).", "rev-vdW-DF2 single point on a slab in our DFT code, with a search for lower electronic states, 2 runs (168 to 194 atoms): 890 to 1,129 s each on 32 vCPUs (AMD EPYC, Intel Xeon).", "r²SCAN+rVV10 single point on a slab in our DFT code, with a search for lower electronic states, 2 runs (168 to 194 atoms): 664 to 1,000 s each on 16 vCPUs (AMD EPYC, Intel Xeon).", "optB88-vdW single point on a slab in our DFT code, with a search for lower electronic states, 2 runs (168 to 194 atoms): 251 to 496 s each on 16 vCPUs (AMD EPYC, Intel Xeon).", "RPBE single point on a slab in our DFT code, with a search for lower electronic states, 2 runs (168 to 194 atoms): 237 to 431 s each on 16 vCPUs (Intel Xeon).", "rev-vdW-DF2 single point on a slab in our DFT code, with a search for lower electronic states (168 atoms): 192 s on 16 vCPUs (AMD EPYC).", "searches for saddles and their ends with a learned potential, and not DFT (194 atoms): 29 s on one shared H100.", "rev-vdW-DF2 force constants of an adsorbate by finite differences in our DFT code, 5 runs (194 atoms): 3,341 to 11,523 s each on 16 vCPUs (AMD EPYC, Intel Xeon)."]}